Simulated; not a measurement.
{"material": "GaN with Sc on 45.8% of the cation sites, stress-free", "wanted": "its permittivity, stiffness and piezoelectric constants", "series": ["GaN with n Sc on cation sites, in a cell of 48 formula units, stress-free: the number n changes"], "method": "Plane-wave PAW DFT in our DFT code, at 0 K, in a neutral periodic cell of 48 formula units, Ga26Sc22N48, with a smooth cutoff centred at 570 eV (510 in HSE06). Structures were searched with the learned potential PET-MAD, and relaxed on the forces of r²SCAN+rVV10. The cations are in one fixed quasi-random arrangement. The cell's a and c are relaxed, and it keeps its hexagonal shape. Values in r²SCAN, PBEsol, LDA and HSE06 are each relaxed again in that functional, on its own lattice. Gaps are between the last filled and the first empty level on four k-points that include Γ, after a search for lower electronic states. Optical permittivities and Born charges are by perturbation theory, on k-points that our DFT code refines. The ions' harmonic response, the stiffness and the Berry phases are by finite differences on a shifted 2×2×2 k-mesh, and in HSE06 on those four points.", "definitions": "Permittivities are relative and at fixed strain, stiffnesses are at fixed field, and piezoelectric constants are the proper ones. All are those of one domain, with no part from moving walls, hopping defects or a change of phase. Axis 3 is c, from a cation to the anion that it bonds along c, and the tensors are averaged about it. d33f = e33/C33 and e31f = e31 − e33·C13/C33 are a clamped film's, kt² = e33²/(e33² + ε₀·ε33·C33), and the sound speed is the longitudinal one at open circuit. The effective polar frequency is that at which one vibration with all the Born charges' strength would give the ions' part of the permittivity. The shifts are means along axis 3, for a field or a strain along it, and linearity is tested only there. Coordinations are Hoppe's effective ones.", "known_errors": ["Mean errors of r²SCAN+rVV10 against measurements at room temperature, with marks that were set beforehand: undoped wurtzites' stiffness, 5% on 15 values (mark 10%); undoped wurtzites' piezoelectric constants, 17% on 6 values (mark 20%); undoped wurtzites' static permittivity, 8% on 5 values (mark 15%); d33 in wurtzite alloys other than AlScN, 57% on 4 values (mark 30%), which misses; their gain in d33, 37% on 6 changes with doping (mark 50%); wurtzites' optical permittivity, 12% on 11 values (mark 10%) and 37% on 5 changes with doping (mark 50%), which misses.", "For GaN alone, the sizes were off by these amounts: static permittivity +0 to +1% (2 values); stiffness −2 to +5% (5 values); optical permittivity +1% (1 value).", "Most alloys' measured values are films' or resonators', and laboratories differ by up to about half, so that error may not all be the method's. Strained films, GaN's piezoelectric constants and hosts other than AlN, GaN and ZnO weren't checked against measurements.", "Against denser k-meshes, in three alloys, the semilocal permittivities, stiffnesses and e33 moved by 0.2% at most, and the shears' e by under 2%.", "In 8 polar cells VASP, along our DFT code's patterns of shifts, differed on average by 12.6% in the ions' part of ε33, 1.2% in e33 and 0.3% in C33.", "In 12 nitride alloys, the standard deviation between two or three quasi-random arrangements was 0 to 8% in e33, 1 to 12% in d33f and 0 to 5% in ε33."], "phases": {"wurtzite": {"static_permittivity_33": {"r²SCAN+rVV10": 14.37, "r²SCAN": 14.3, "PBEsol": 15.16, "LDA": 14.94, "HSE06": 13.75}, "static_permittivity_11": {"r²SCAN+rVV10": 10.96, "r²SCAN": 11.03, "PBEsol": 11.59, "LDA": 11.32, "HSE06": 10.57}, "optical_permittivity_33": {"r²SCAN+rVV10": 6.05, "r²SCAN": 6.03, "PBEsol": 6.62, "LDA": 6.56, "HSE06": 5.61}, "optical_permittivity_11": {"r²SCAN+rVV10": 5.85, "r²SCAN": 5.83, "PBEsol": 6.35, "LDA": 6.3, "HSE06": 5.43}, "e33_C_per_m2": {"r²SCAN+rVV10": 2.24, "r²SCAN": 2.08, "PBEsol": 2.21, "LDA": 2.4, "HSE06": 2.07}, "e31_C_per_m2": {"r²SCAN+rVV10": -0.59, "r²SCAN": -0.55, "PBEsol": -0.57, "LDA": -0.62, "HSE06": -0.55}, "e15_C_per_m2": {"r²SCAN+rVV10": -0.22, "r²SCAN": -0.2, "PBEsol": -0.22, "LDA": -0.24, "HSE06": -0.2}, "d33_pm_per_V": {"r²SCAN+rVV10": 26.2, "r²SCAN": 22.1, "PBEsol": 27.5, "LDA": 31.7, "HSE06": 21.2}, "d31_pm_per_V": {"r²SCAN+rVV10": -9.5, "r²SCAN": -8.1, "PBEsol": -10.0, "LDA": -11.5, "HSE06": -7.7}, "d15_pm_per_V": {"r²SCAN+rVV10": -2.9, "r²SCAN": -2.6, "PBEsol": -3.1, "LDA": -3.2, "HSE06": -2.5}, "d33f_pm_per_V": {"r²SCAN+rVV10": 12.45, "r²SCAN": 11.16, "PBEsol": 12.88, "LDA": 13.84, "HSE06": 10.88}, "e31f_C_per_m2": {"r²SCAN+rVV10": -2.2, "r²SCAN": -1.95, "PBEsol": -2.18, "LDA": -2.49, "HSE06": -1.92}, "thickness_coupling_kt2_percent": {"r²SCAN+rVV10": 18.0, "r²SCAN": 15.5, "PBEsol": 17.5, "LDA": 20.1, "HSE06": 15.6}, "C33_GPa": {"r²SCAN+rVV10": 180, "r²SCAN": 186, "PBEsol": 172, "LDA": 174, "HSE06": 190}, "C11_GPa": {"r²SCAN+rVV10": 271, "r²SCAN": 269, "PBEsol": 259, "LDA": 274, "HSE06": 276}, "C12_GPa": {"r²SCAN+rVV10": 145, "r²SCAN": 140, "PBEsol": 140, "LDA": 152, "HSE06": 141}, "C13_GPa": {"r²SCAN+rVV10": 129, "r²SCAN": 126, "PBEsol": 125, "LDA": 135, "HSE06": 127}, "C44_GPa": {"r²SCAN+rVV10": 78, "r²SCAN": 77, "PBEsol": 73, "LDA": 76, "HSE06": 81}, "sound_speed_along_c_km_per_s": {"r²SCAN+rVV10": 6.78, "r²SCAN": 6.81, "PBEsol": 6.59, "LDA": 6.64, "HSE06": 6.89}, "gap_eV": {"r²SCAN+rVV10": 3.09, "r²SCAN": 3.11, "PBEsol": 2.65, "LDA": 2.82, "HSE06": 3.88}, "lattice_constants_A": {"r²SCAN+rVV10": [3.353, 5.161], "r²SCAN": [3.356, 5.187], "PBEsol": [3.351, 5.158], "LDA": [3.324, 5.097], "HSE06": [3.354, 5.186]}, "what_explains_them_in_r²SCAN+rVV10": {"c_over_a": 1.539, "mean_u": 0.3928, "least_and_most_buckling_of_a_column_A": [0.43, 0.63], "volume_per_cation_site_A3": 25.13, "density_g_per_cm3": 4.783, "by_element": {"Ga": {"coordination": 4.0, "bond_A": 1.967, "bader_charge_e": 1.64, "born_charge_11_33_e": [2.75, 2.85], "shift_against_N_pm_per_MV_per_cm": 0.31, "shift_against_N_pm_per_percent_of_strain": 0.92}, "Sc": {"coordination": 4.0, "bond_A": 2.08, "bader_charge_e": 1.88, "born_charge_11_33_e": [3.05, 3.29], "shift_against_N_pm_per_MV_per_cm": 0.45, "shift_against_N_pm_per_percent_of_strain": 2.29}, "N": {"coordination": 3.9, "bond_A": 2.011, "bader_charge_e": -1.75, "born_charge_11_33_e": [-2.89, -3.05]}}, "largest_shear_stress_that_the_held_shape_leaves_GPa": 0.6, "effective_polar_frequency_11_33_per_cm": [537, 444], "ions'_part_of_the_permittivity_33": {"linear": 8.32, "between fields of ±1 MV/cm": 8.32}, "with_the_ions_clamped": {"e33_C_per_m2": -0.84, "C33_GPa": 327}, "ions'_part_of_e33_C_per_m2": {"linear": 3.08, "between strains of ±0.5%": 3.08}}}}, "changes": {"from": "GaN, stress-free", "the wurtzite phase's static permittivity along c": {"r²SCAN+rVV10": 3.83, "r²SCAN": 3.67, "PBEsol": 3.97, "LDA": 4.24, "HSE06": 3.47, "methods_agree_on_the_sign": "yes"}, "the wurtzite phase's e33, in C/m²": {"r²SCAN+rVV10": 1.45, "r²SCAN": 1.35, "PBEsol": 1.46, "LDA": 1.59, "HSE06": 1.3, "methods_agree_on_the_sign": "yes"}, "the wurtzite phase's d33 with its plane clamped, in pm/V": {"r²SCAN+rVV10": 10.49, "r²SCAN": 9.34, "PBEsol": 10.92, "LDA": 11.86, "HSE06": 8.96, "methods_agree_on_the_sign": "yes"}, "the wurtzite phase's thickness coupling kt², in %": {"r²SCAN+rVV10": 16.4, "r²SCAN": 14.1, "PBEsol": 16.0, "LDA": 18.4, "HSE06": 14.0, "methods_agree_on_the_sign": "yes"}, "the wurtzite phase's C33, in GPa": {"r²SCAN+rVV10": -224, "r²SCAN": -213, "PBEsol": -210, "LDA": -235, "HSE06": -211, "methods_agree_on_the_sign": "yes"}}, "r²SCAN+rVV10_structure_of_the_wurtzite_phase": {"cell_A": [[10.059, 0.0, 0.0], [0.0, 11.615, 0.0], [0.0, 0.0, 10.323]], "fractional_positions": {"Ga": "0.9951 0.0051 0.9990; 0.1656 0.2436 0.9999; 0.9952 0.0034 0.5055; 0.1543 0.2526 0.5050; 0.9953 0.1683 0.7541; 0.1596 0.4121 0.7542; 0.9950 0.6649 0.2563; 0.9926 0.4955 0.5084; 0.9953 0.6675 0.7480; 0.1615 0.9211 0.7551; 0.3364 0.1729 0.2595; 0.5027 0.4123 0.2597; 0.5103 0.2488 0.5063; 0.5083 0.9207 0.2550; 0.5037 0.9184 0.7492; 0.8344 0.2502 0.9990; 0.6749 0.0017 0.5065; 0.8338 0.2495 0.5089; 0.6747 0.1650 0.7529; 0.8328 0.4150 0.7528; 0.6659 0.4949 0.0003; 0.8324 0.9131 0.2564; 0.6780 0.4997 0.5050; 0.8327 0.7478 0.5036; 0.6772 0.6663 0.7558; 0.8390 0.9181 0.7478", "Sc": "0.9972 0.1635 0.2483; 0.1606 0.4121 0.2443; 0.9951 0.4969 0.9884; 0.1608 0.7520 0.9948; 0.1600 0.9204 0.2432; 0.1541 0.7543 0.4993; 0.3351 0.0067 0.0012; 0.5012 0.2531 0.9946; 0.3344 0.0029 0.4874; 0.3292 0.1665 0.7363; 0.5080 0.4176 0.7376; 0.3360 0.4948 0.0002; 0.5021 0.7507 0.9892; 0.3334 0.6689 0.2535; 0.3284 0.4917 0.4930; 0.5112 0.7530 0.5048; 0.3290 0.6663 0.7423; 0.6751 0.0000 0.9935; 0.6660 0.1637 0.2515; 0.8291 0.4178 0.2503; 0.8391 0.7524 0.9970; 0.6680 0.6665 0.2453", "N": "0.9841 0.9962 0.1873; 0.1741 0.2390 0.1899; 0.9943 0.1659 0.4510; 0.1481 0.4115 0.4451; 0.9998 0.0047 0.6952; 0.1502 0.2535 0.6932; 0.9982 0.1684 0.9455; 0.1656 0.4039 0.9467; 0.9951 0.5082 0.1889; 0.1567 0.7460 0.2021; 0.9873 0.6569 0.4476; 0.1531 0.9256 0.4421; 0.9978 0.4999 0.7018; 0.1540 0.7577 0.7031; 0.9991 0.6648 0.9338; 0.1588 0.9276 0.9489; 0.3445 0.0076 0.2113; 0.4940 0.2533 0.1997; 0.3324 0.1834 0.4554; 0.5160 0.4125 0.4546; 0.3322 0.9886 0.6936; 0.5134 0.2421 0.6966; 0.3270 0.1727 0.9359; 0.5079 0.4209 0.9362; 0.3402 0.4942 0.2103; 0.4991 0.7609 0.1961; 0.3330 0.6697 0.4604; 0.5160 0.9241 0.4454; 0.3215 0.4910 0.6957; 0.5131 0.7510 0.7089; 0.3301 0.6644 0.9458; 0.5017 0.9215 0.9369; 0.6718 0.9912 0.1957; 0.8320 0.2510 0.1874; 0.6725 0.1651 0.4535; 0.8341 0.4112 0.4534; 0.6722 0.0000 0.6977; 0.8338 0.2505 0.6982; 0.6762 0.1706 0.9432; 0.8223 0.4093 0.9421; 0.6544 0.4946 0.1897; 0.8414 0.7533 0.1986; 0.6768 0.6603 0.4464; 0.8353 0.9151 0.4487; 0.6827 0.5077 0.6931; 0.8347 0.7531 0.6951; 0.6735 0.6562 0.9472; 0.8456 0.9207 0.9334"}}, "run_times": ["one phase's search with PET-MAD, and its r²SCAN+rVV10 relaxations in our DFT code (96 atoms): 157 s on 4 vCPUs (AMD EPYC).", "one phase's search with PET-MAD, and its r²SCAN+rVV10 relaxations in our DFT code (96 atoms): 139 s on 8 vCPUs (AMD EPYC).", "r²SCAN+rVV10 relaxations and responses to fields and strains, for 1 phase, in our DFT code (96 atoms): 120 s on one H100.", "the phases relaxed again in r²SCAN, in our DFT code, with steps from PET-MAD (96 atoms): 105 s on 4 vCPUs (AMD EPYC).", "r²SCAN relaxations and responses to fields and strains, for 1 phase, in our DFT code (96 atoms): 80 s on one H100.", "the phases relaxed again in PBEsol, in our DFT code, with steps from PET-MAD (96 atoms): 43 s on 4 vCPUs (AMD EPYC).", "PBEsol relaxations and responses to fields and strains, for 1 phase, in our DFT code (96 atoms): 70 s on one H200.", "the phases relaxed again in LDA, in our DFT code, with steps from PET-MAD (96 atoms): 105 s on 4 vCPUs (AMD EPYC).", "LDA relaxations and responses to fields and strains, for 1 phase, in our DFT code (96 atoms): 56 s on one H200.", "HSE06 relaxations and responses to fields and strains, for 1 phase, in our DFT code (96 atoms): 198 s on one H200."]}